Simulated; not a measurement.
{"formula": "La2ZnRhO6", "space_group": "R-3", "property": "magnetic ordering temperature, exchange couplings and magnons", "method": {"name": "r²SCAN linear response, with a classical Monte Carlo", "program": "The DFT code and UppASD 6.0.2"}, "notes": ["These values belong to the calculated collinear order, which may well not be the real one, and another order would have others.", "The spins are turned slightly, with all the electrons free to relax, and the energy is mapped on E = −Σ J e·e over pairs of unit vectors, so a positive J favours parallel spins.", "The Curie–Weiss temperature is much rougher than an ordering temperature, and can have the wrong sign where couplings compete.", "A coupling's neighbours are the number of such pairs that an atom of its first site has, on average.", "The remaining notes are on the crystal's structure and ground state.", "Without a U, r²SCAN can turn an insulating oxide or halide with moments into a metal.", "r²SCAN can give a metal moments that are too large, or that the real one lacks, and can choose the wrong order."], "caution": "Some of these results are doubtful; see the notes after them.", "values": {"curie_temperature_K": 46, "mean_field_temperature_K": 59, "curie_weiss_temperature_K": 59, "model_keeps_the_order": true, "magnon_bandwidth_meV": 53, "spin_wave_stiffness_meV_Å2": 147, "exchange_stiffness_pJ_per_m": 0.48, "mean_spins_with_what_they_induce_μB": {"Rh": 1.0}, "chief_couplings": [{"pair": "Rh–Rh", "distance_Å": 5.51, "neighbours": 2, "J_meV": 2.45}, {"pair": "Rh–Rh", "distance_Å": 5.51, "neighbours": 4, "J_meV": 1.22}, {"pair": "Rh–Rh", "distance_Å": 5.67, "neighbours": 2, "J_meV": 1.83}, {"pair": "Rh–Rh", "distance_Å": 5.67, "neighbours": 2, "J_meV": 1.06}, {"pair": "Rh–Rh", "distance_Å": 5.67, "neighbours": 2, "J_meV": 0.24}, {"pair": "Rh–Rh", "distance_Å": 7.91, "neighbours": 4, "J_meV": -0.17}, {"pair": "Rh–Rh", "distance_Å": 7.91, "neighbours": 2, "J_meV": 0.07}, {"pair": "Rh–Rh", "distance_Å": 9.44, "neighbours": 2, "J_meV": -0.13}, {"pair": "Rh–Rh", "distance_Å": 9.44, "neighbours": 2, "J_meV": -0.09}, {"pair": "Rh–Rh", "distance_Å": 9.44, "neighbours": 2, "J_meV": 0.03}]}, "structure": {"cell": {"a": 5.674, "c": 13.287}, "sites": [["La", "6c", 0, 0, 0.2509], ["Zn", "3a", 0, 0, 0], ["Rh", "3b", 0, 0, 0.5], ["O", "18f", 0.007, 0.4244, 0.2494]], "relaxed_in": "r²SCAN", "starting_structure": "a calculated one from the Alexandria database"}, "ground_state": {"method": "r²SCAN", "program": "dft", "energy_above_hull_meV_per_atom": 12, "magnetic_order": "ferromagnetic", "kind_of_order_is_decided_in_this_method": false}, "notes_on_the_results": {"notes": ["An oxide or a halide without a gap is often a false metal, whose couplings can be far from the real crystal's.", "In this calculation it is a metal.", "All of one atom's couplings add up to: Rh +15.2 meV. The model fades them out between 12 and 24 Å, and each sum is of the faded ones, though the chief couplings are given whole. Pairs that the crystal's symmetry relates have different couplings in this order, which no Heisenberg model on a rigid lattice would give. One cause may be that the order strains the cell, so that the pairs' lengths differ from those listed by up to 0.07 Å. The couplings are therefore averaged for all but the magnons, and then add up to: Rh +15.2 meV.", "In the model this order is stable against every small turn, so no spiral, canting or other order lies lower.", "Moments this small change their size as they turn, which the model leaves out, so the temperatures may be wrong by a factor of two or more.", "The magnons are from linear spin-wave theory without anisotropy. Their stiffness is the geometric mean of three principal values that run from 110 to 180 meV Å². The higher magnons would be broadened by the electrons' spin flips. The model holds these small moments at a fixed size, so its magnons may be far off.", "The response is on a k-mesh of 729 points, with a smearing of 0.1 eV. The DFT code warned that this smearing is too wide for a gap on that mesh, so the couplings may be far from those at 0 K.", "A metal's distant couplings converge slowly. In our test on 142 metals of up to 16 atoms, by the force theorem, a k-mesh 1.5 times as fine, with the couplings faded out by 36 Å, changed the mean-field temperature by a median 1%. It changed those stiffnesses and magnon speeds that we would give as values by a median 3%, and one in ten by over 14%, and it reversed the order's stability against small turns in 9 of the metals.", "The remaining notes are on the crystal's structure and ground state.", "The crystal lies 12 meV per atom above another structure of this formula, a measured one (COD 1521887) in space group P2_1/c.", "The magnetic order is undecided, since the lowest states are too close to rank with confidence.", "A distortion to a lower symmetry strains the crystal by up to 0.9% and shifts atoms by up to 0.05 Å, which is averaged out in the structure that is given.", "The ground state leaves out spin–orbit coupling, which is strong on Rh, and can change or remove the moments, and with them the order and any gap."]}, "run_times": {"this_property": ["r²SCAN single point (10 atoms, 5×5×5 k-mesh, spin-polarised, light settings): 20 s on 4 vCPUs (AMD EPYC).", "r²SCAN single point with exchange couplings (10 atoms, 9×9×9 k-mesh, spin-polarised): 14 min on 8 vCPUs (Intel Xeon).", "UppASD, classical Heisenberg Monte Carlo temperature scan with the model's ground state and spin waves (1 spin and 232 couplings per cell, supercells of some thousands of spins): 2.9 min on 2 vCPUs (AMD EPYC).", "Together these used 2.0 vCPU-hours."]}}